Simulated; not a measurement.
{"formula": "Ag2PdF6", "space_group": "P4_2/mnm", "property": "band gap under pressure", "method": {"name": "r²SCAN, from cells of slightly less and more volume with the shape and atoms relaxed, at 0 K", "program": "dft", "known_error": "In our tests of r²SCAN on nine mostly stiff crystals without moments, the gap's dE/d ln V was on average 1.0 eV from the measured one and its dE/dP 7 meV per GPa, though a soft crystal's error per GPa can be many times that."}, "notes": ["The remaining notes are on the crystal's structure and ground state.", "r²SCAN puts Cu's and Ag's filled d levels too high, so such a compound's gap is typically 1 to 2 eV too narrow, and can close."], "caution": "Some of these results are doubtful; see the notes after them.", "structure": {"cell": {"a": 5.101, "c": 10.359}, "sites": [["Ag", "4e", 0, 0, 0.3374], ["Pd", "2a", 0, 0, 0], ["F", "4f", 0.2701, 0.2701, 0], ["F", "8j", 0.3173, 0.3173, 0.3606]], "relaxed_in": "r²SCAN", "starting_structure": "a calculated one from the Open Quantum Materials Database"}, "values": {"gap_slope_with_pressure_meV_per_GPa": -31.9, "gap_slope_with_log_volume_eV": 1.88, "least_direct_gap_slope_with_log_volume_eV": 1.66, "hydrostatic_bulk_modulus_GPa": 59.1}, "ground_state": {"method": "r²SCAN", "program": "dft", "energy_above_hull_meV_per_atom": 0, "band_gap_eV": 1.01, "magnetic_order": "none"}, "notes_on_the_results": {"notes": ["With 2% less and more volume (steps of 0.02 in ln V), and the shape and atoms relaxed, the pressure changes by +1.25 and −1.11 GPa, which is a bulk modulus of 59.1 GPa. Each 1% of volume changes a by 0.50% and c by 0.00%.", "The r²SCAN gap changes by −36 meV when squeezed and by +39 meV when stretched, so dE/d ln V is 1.88 eV and dE/dP is −31.9 meV per GPa.", "The least direct gap changes by −32 meV when squeezed and by +34 meV when stretched, so its dE/d ln V is 1.66 eV and its dE/dP is −28.0 meV per GPa.", "Its elastic constants give a hydrostatic bulk modulus of 51.5 GPa instead, so the modulus and any slopes are rough."]}, "run_times": {"this_property": ["r²SCAN relaxation in a fixed cell, 7 runs (18 atoms, 150 k-points): from 9 s (1 step) to 13 s (3 steps) on 16 vCPUs (AMD EPYC), summing to 76 s.", "r²SCAN single point with band energies, 3 runs (18 atoms, bands at 17 k-points): from 14 s (75 k-points) to 17 s (100 k-points) on 4 vCPUs (AMD EPYC), summing to 45 s.", "Together these used 23 vCPU-minutes."]}}